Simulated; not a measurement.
{"formula": "La2(SeO3)3", "space_group": "Pnma", "property": "electric field gradients and quadrupole couplings", "method": {"name": "r²SCAN", "program": "dft", "known_error": "In our tests on 74 crystals, 83 quadrupole couplings of various elements lay typically 10% from the measured ones, and within 25% four times in five, though small ones can be far off."}, "notes": ["The gradients are for atoms at rest. Vzz is the tensor's principal value of largest size. A coupling is the size of eQVzz/h, for the isotope's tabulated quadrupole moment Q (Stone, IAEA, INDC(NDS)-0833, 2021). A site's number counts its element's sites in the structure's order.", "The remaining notes are on the crystal's structure and ground state.", "The gap in r²SCAN is typically 20 to 30% too narrow, by our tests."], "caution": "The crystal's structure or ground state is in some doubt; see the notes after the results.", "structure": {"cell": {"a": 8.476, "b": 14.327, "c": 7.1}, "sites": [["La", "8d", 0.1987, 0.0639, 0.1813], ["Se", "4c", 0.4572, 0.25, 0.408], ["Se", "8d", 0.0478, 0.1245, 0.68], ["O", "4c", 0.1565, 0.25, 0.0682], ["O", "8d", 0.0572, 0.6557, 0.7618], ["O", "8d", 0.0745, 0.0403, 0.8508], ["O", "8d", 0.1149, 0.575, 0.413], ["O", "8d", 0.2004, 0.0974, 0.534]], "relaxed_in": "r²SCAN", "starting_structure": "a measured one from the Crystallography Open Database"}, "values": {"sites": {"La": {"Vzz_1e21_V_per_m2": 7.07, "asymmetry": 0.63, "Vzz_axis": "at 85° to its shortest bond (to O)", "isotope": "139La", "quadrupole_coupling_size_MHz": 35.2, "highest_NQR_line_MHz": 7.23}, "Se1": {"Vzz_1e21_V_per_m2": -35.7, "asymmetry": 0.05}, "Se2": {"Vzz_1e21_V_per_m2": -36.1, "asymmetry": 0.09}, "O1": {"Vzz_1e21_V_per_m2": 13.3, "asymmetry": 0.3, "isotope": "17O", "quadrupole_coupling_size_MHz": 8.23, "highest_NQR_line_MHz": 2.43}, "O2": {"Vzz_1e21_V_per_m2": 13.0, "asymmetry": 0.26, "isotope": "17O", "quadrupole_coupling_size_MHz": 8.06, "highest_NQR_line_MHz": 2.39}, "O3": {"Vzz_1e21_V_per_m2": 13.2, "asymmetry": 0.11, "isotope": "17O", "quadrupole_coupling_size_MHz": 8.17, "highest_NQR_line_MHz": 2.44}, "O4": {"Vzz_1e21_V_per_m2": 13.9, "asymmetry": 0.19, "isotope": "17O", "quadrupole_coupling_size_MHz": 8.58, "highest_NQR_line_MHz": 2.56}, "O5": {"Vzz_1e21_V_per_m2": 13.5, "asymmetry": 0.27, "isotope": "17O", "quadrupole_coupling_size_MHz": 8.36, "highest_NQR_line_MHz": 2.47}}}, "ground_state": {"method": "r²SCAN", "program": "dft", "energy_above_hull_meV_per_atom": 0, "magnetic_order": "none"}, "notes_on_the_results": {"notes": ["The remaining notes are on the crystal's structure and ground state.", "Learned potentials relaxed some other structures of this formula and put them higher, and DFT didn't calculate them, so one may still be lower."]}, "run_times": {"this_property": ["r²SCAN single point with electric field gradients (56 atoms, 48 k-points): 28 s on 16 vCPUs (AMD EPYC)."]}}